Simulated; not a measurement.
{"formula": "CaMg(TeO3)2", "space_group": "C2/c", "property": "spin–orbit splittings at the band edges", "method": {"name": "r²SCAN with spin–orbit coupling", "program": "dft", "known_error": "In our tests on 11 semiconductors with no atom heavier than tellurium, r²SCAN's split-off energies were typically 5% under the measured ones (in Carrier and Wei, arXiv:cond-mat/0403409), while its gaps are usually too narrow, and its spin splittings have had only one test against measurement (Sakano et al., arXiv:1205.3005)."}, "notes": ["The bands, and so the gap, were made self-consistent with spin–orbit coupling, with no atom moved.", "The crystal has an inversion, which with time reversal keeps every level twofold, so no band's spins are split.", "Coordinates of k are in the reciprocal axes of the conventional cell.", "The remaining notes are on the crystal's structure and ground state.", "The gap in r²SCAN is typically 20 to 30% too narrow, by our tests."], "structure": {"cell": {"a": 10.195, "b": 10.323, "c": 7.005, "beta": 116.17}, "sites": [["Ca", "4e", 0, 0.0597, 0.25], ["Mg", "4e", 0, 0.7418, 0.25], ["Te", "8f", 0.1951, 0.3622, 0.2709], ["O", "8f", 0.099, 0.1207, 0.6469], ["O", "8f", 0.1288, 0.367, 0.9789], ["O", "8f", 0.1912, 0.1829, 0.301]], "relaxed_in": "r²SCAN", "starting_structure": "a calculated one from the Alexandria database"}, "values": {"r²SCAN_gap_without_the_coupling_eV": 3.54, "r²SCAN_gap_with_the_coupling_eV": 3.53, "valence_top_at": "Γ", "conduction_bottom_at": "zone-boundary point k = (0, 1, 0)", "valence_spin_splitting_meV": 0, "valence_spin_splitting_coefficient_α_eV_Å": 0, "conduction_spin_splitting_meV": 0, "conduction_spin_splitting_coefficient_α_eV_Å": 0}, "ground_state": {"method": "r²SCAN", "program": "dft", "energy_above_hull_meV_per_atom": 95, "magnetic_order": "none"}, "notes_on_the_results": {"notes": ["Without the coupling, neither edge is a threefold level that lies clear of the other bands, so no split-off energy is given."]}, "run_times": {"this_property": ["r²SCAN+SOC single point with band energies (20 atoms, 36 k-points, with a search for the band edges over many further k-points): 20 s on 16 vCPUs (AMD EPYC)."]}}